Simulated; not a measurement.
{"material": "amorphous SiO₂/largely crystalline HfO₂ with an oxide layer of 75% Ca and 25% Zr", "family": "dipole layers between amorphous silica and largely crystalline hafnia", "design": {"dopant": "Ca", "codopant": "Zr", "share": 25}, "added_cations_1e14_per_cm2": {"Ca": 5.44, "Zr": 1.81}, "method": "Learned potentials made this structure. NEP89 quenched the two films, and PET-MAD relaxed them, and then, with every mass set to 25 u, melted the middle of the stack at 5000 K, held it at 3200 K for 4.5 ps, cooled it to 1400 K in 9 ps and then to 100 K, and relaxed it. r²SCAN at 500 eV (PAW, Γ point, dipole correction) then relaxed it for up to 12 steps, towards 0.12 eV/Å. Atoms tagged 0 stayed where the potentials put them, and those tagged 2 moved as one body. The undoped stacks' and crystalline oxides' values were calculated beforehand in the DFT code, with the same PAW files. A threshold shift is the vacuum step of a blank, which is the same stack with a layer of HfO₂, less this stack's.", "check_against_measurements": "This method missed its check: for six elements, differences between mean shifts were 0.32 V off, where 0.25 was allowed and predicting no change gives 0.44. That supports a large change's direction, and not its size. The other quantities are unchecked. No measured shift was compared for Ca. No measured shift was compared for Zr.", "limits": "There is no silicon channel, gate metal or fixed charge, and the layer was put at the interface by hand. The potentials have no explicit long-range electrostatics. PET-MAD's energies favour large dipoles more than r²SCAN's do, so it probably exaggerates differences between layers. The slab's free faces can set its gap. The melt's height is fixed by an assumed volume for each oxide, which the added thickness mostly repeats.", "note": "This is one small glass. Its step scatters from glass to glass by 0.6 to 1.2 V, depending on the layer, so only the mean of many is a prediction. A state's shares are as the DFT code divides it among the atoms, and another division would give other shares.", "zero_of_the_shifts": "The blank only adds HfO₂ to HfO₂, which should shift nothing, yet its vacuum step lies 0.26 ± 0.05 V from that of the stack with no layer, for an unknown cause. So the zero of these shifts is unsure by about that much, and those from the blank were mostly more negative than the measured ones.", "threshold_shift_of_all_cells_V": {"mean": -0.646, "standard_error": 0.07, "cells": 127, "mean_from_the_stack_with_no_layer": -0.382}, "r2SCAN": {"vacuum_step_hafnia_less_silica_eV": -1.571, "slab_gap_eV": 3.879, "highest_filled_state_shares": {"Si": 0.05, "O": 0.94, "Hf": 0.0, "Ca": 0.01, "Zr": 0.0}, "lowest_empty_state_shares": {"Si": 0.01, "O": 0.44, "Hf": 0.42, "Ca": 0.03, "Zr": 0.1}, "threshold_shift_V": -0.831, "largest_force_left_eV_per_angstrom": 0.11, "dopants": {"Ca": {"effective_coordination_number": 4.1, "oxygen_bond_angstrom": 2.311, "share_of_its_oxygens_on_Si": 0.59, "share_of_its_oxygens_on_Hf": 0.59}, "Zr": {"effective_coordination_number": 4.34, "oxygen_bond_angstrom": 2.006, "share_of_its_oxygens_on_Si": 0.25, "share_of_its_oxygens_on_Hf": 0.62}}, "Si_O_Si_bridges": 41, "oxygens_on_one_Si": 14, "O_O_bonds": 0}, "structure_from_the_learned_potentials": {"cell_angstrom": [10.5, 10.5, 29.0], "elements": "Si O O O O O Si Si Si O O Si O O O O Si O Si O O Si Si O O O Si O O Si O O Si Si O Si O Si O O Si Si Si O O O O O Si O O O O O O O O O Si O O O Si O Si O Si O O O Si O Hf Hf Hf O O O O O O O O O O O O Hf Hf Hf O O Hf Hf Hf O Hf Hf O Hf Hf O O O O O Hf O O O Hf Hf O Hf O O O Hf O Hf O O O O O O O O Hf O O O O O O Hf Hf Hf O Hf O O O O O Ca Ca O Zr O Ca O O Zr O Ca O O Ca Ca O O", "tags": "111000101110100101011000000101000111100011001001010100101011011010010101222211222112211111121122212121211122111121112212211112222212212122211122111111111111111111", "positions_angstrom": [[9.038, 6.127, 11.453], [9.037, 5.371, 10.01], [4.092, 10.217, 9.739], [1.648, 9.165, 5.763], [3.771, 7.743, 5.385], [7.476, 1.032, 6.026], [1.302, 1.162, 14.042], [8.667, 5.42, 8.439], [6.93, 4.1, 12.53], [1.346, 0.995, 12.423], [6.536, 3.602, 11.038], [5.131, 8.196, 6.172], [0.018, 9.274, 12.489], [7.151, 5.95, 8.319], [3.136, 3.356, 7.328], [6.819, 9.206, 12.93], [9.757, 3.975, 6.416], [8.244, 5.06, 12.46], [4.71, 3.02, 7.3], [1.533, 3.778, 12.054], [2.168, 4.25, 9.544], [0.182, 9.459, 6.379], [2.316, 7.725, 6.081], [6.136, 0.165, 8.048], [9.752, 8.157, 6.041], [8.655, 4.036, 7.605], [6.038, 0.501, 6.488], [1.729, 9.487, 10.571], [9.465, 2.635, 5.611], [2.721, 4.127, 11.116], [4.958, 1.707, 6.362], [1.26, 6.576, 5.662], [10.224, 6.617, 6.226], [3.31, 9.17, 10.683], [2.528, 0.317, 14.721], [5.363, 2.66, 10.418], [8.195, 7.511, 11.392], [5.891, 5.716, 7.33], [1.317, 1.88, 8.63], [0.708, 3.971, 7.134], [5.704, 10.388, 9.59], [4.686, 6.101, 12.653], [0.189, 0.71, 8.788], [9.818, 6.382, 7.798], [6.443, 9.111, 10.261], [0.458, 9.828, 7.955], [9.933, 0.17, 5.663], [3.964, 3.023, 11.145], [9.016, 1.282, 6.379], [10.456, 6.24, 12.163], [6.062, 6.858, 6.156], [10.266, 0.511, 10.335], [9.345, 1.273, 8.0], [4.539, 5.926, 8.222], [3.521, 7.686, 10.027], [2.402, 7.455, 7.691], [4.152, 6.832, 14.024], [9.585, 5.311, 5.488], [0.678, 10.327, 11.497], [3.433, 5.548, 11.746], [4.741, 8.423, 7.743], [5.655, 7.076, 11.802], [0.212, 6.947, 15.657], [5.104, 2.772, 8.844], [6.764, 8.258, 11.623], [5.697, 9.625, 5.665], [1.774, 3.389, 8.199], [7.384, 2.968, 13.592], [5.662, 4.224, 6.73], [5.634, 4.868, 13.136], [3.788, 7.325, 8.498], [5.946, 1.147, 10.626], [4.365, 4.422, 23.175], [7.865, 9.674, 23.194], [6.114, 1.758, 22.079], [7.865, 0.642, 21.801], [3.204, 9.937, 19.737], [6.363, 4.271, 18.991], [6.116, 8.38, 23.563], [4.366, 3.169, 21.59], [7.868, 8.424, 21.608], [8.226, 5.914, 17.568], [1.683, 2.657, 14.638], [6.112, 5.569, 23.608], [6.111, 0.323, 23.615], [2.74, 7.045, 19.923], [5.968, 1.948, 17.45], [0.826, 6.985, 19.253], [6.504, 10.232, 16.953], [6.738, 2.636, 15.463], [5.448, 9.845, 18.688], [4.365, 0.642, 21.793], [7.722, 5.751, 19.465], [0.731, 2.957, 19.499], [4.364, 9.676, 23.19], [0.864, 0.643, 21.794], [0.864, 4.423, 23.181], [9.889, 4.681, 17.333], [4.367, 8.421, 21.607], [7.669, 2.482, 18.968], [7.863, 4.422, 23.179], [0.32, 6.776, 17.302], [2.614, 0.326, 23.611], [6.225, 4.554, 15.893], [6.141, 1.669, 20.006], [0.427, 8.933, 19.044], [2.616, 7.012, 22.088], [9.611, 3.13, 23.554], [8.968, 4.115, 19.227], [10.232, 1.0, 14.537], [4.349, 8.22, 19.414], [1.854, 9.954, 18.149], [9.618, 8.382, 23.564], [4.347, 1.067, 19.236], [6.09, 7.064, 19.866], [8.426, 3.118, 16.73], [7.865, 5.897, 21.795], [9.614, 1.76, 22.083], [3.497, 3.733, 16.983], [9.616, 7.013, 22.089], [2.616, 5.57, 23.608], [9.638, 1.79, 19.944], [8.235, 0.701, 18.05], [9.42, 6.908, 19.96], [3.295, 0.886, 17.478], [2.616, 3.13, 23.546], [0.86, 3.17, 21.597], [9.616, 0.325, 23.615], [2.615, 1.759, 22.077], [7.864, 3.17, 21.594], [5.117, 9.206, 15.667], [9.614, 5.57, 23.609], [0.866, 5.895, 21.794], [0.468, 0.079, 16.952], [0.865, 8.42, 21.607], [3.722, 7.761, 15.784], [0.865, 9.677, 23.19], [6.115, 7.012, 22.087], [6.113, 3.128, 23.548], [9.562, 1.308, 16.504], [2.501, 2.0, 19.816], [7.682, 0.718, 15.491], [4.366, 5.895, 21.79], [2.615, 8.382, 23.561], [0.863, 4.888, 18.879], [1.623, 7.595, 12.689], [4.847, 10.345, 13.568], [9.458, 7.794, 15.124], [3.249, 2.082, 15.831], [1.688, 7.42, 15.11], [10.493, 4.198, 13.375], [7.578, 8.709, 17.31], [4.766, 6.675, 17.12], [5.106, 4.709, 17.446], [0.288, 2.75, 17.478], [8.871, 9.643, 13.879], [3.604, 9.091, 12.246], [4.954, 1.855, 14.848], [7.384, 7.02, 15.881], [8.69, 9.318, 19.363], [2.939, 8.409, 17.595], [10.354, 5.32, 15.403]]}, "structure_after_r2SCAN": {"cell_angstrom": [10.5, 10.5, 29.0], "elements": "Si O O O O O Si Si Si O O Si O O O O Si O Si O O Si Si O O O Si O O Si O O Si Si O Si O Si O O Si Si Si O O O O O Si O O O O O O O O O Si O O O Si O Si O Si O O O Si O Hf Hf Hf O O O O O O O O O O O O Hf Hf Hf O O Hf Hf Hf O Hf Hf O Hf Hf O O O O O Hf O O O Hf Hf O Hf O O O Hf O Hf O O O O O O O O Hf O O O O O O Hf Hf Hf O Hf O O O O O Ca Ca O Zr O Ca O O Zr O Ca O O Ca Ca O O", "tags": "111000101110100101011000000101000111100011001001010100101011011010010101222211222112211111121122212121211122111121112212211112222212212122211122111111111111111111", "positions_angstrom": [[8.997, 5.97, 11.474], [9.023, 5.289, 10.003], [4.132, 10.169, 9.749], [1.648, 9.165, 5.763], [3.771, 7.743, 5.385], [7.476, 1.032, 6.026], [1.026, 0.889, 14.027], [8.667, 5.42, 8.439], [6.856, 3.988, 12.538], [1.16, 0.87, 12.414], [6.466, 3.555, 11.034], [5.131, 8.196, 6.172], [0.011, 9.048, 12.322], [7.151, 5.95, 8.319], [3.136, 3.356, 7.328], [6.712, 9.032, 12.854], [9.757, 3.975, 6.416], [8.214, 4.876, 12.452], [4.71, 3.02, 7.3], [1.569, 3.637, 12.063], [2.148, 4.221, 9.548], [0.182, 9.459, 6.379], [2.316, 7.725, 6.081], [6.136, 0.165, 8.048], [9.752, 8.157, 6.041], [8.655, 4.036, 7.605], [6.038, 0.501, 6.488], [1.715, 9.593, 10.408], [9.465, 2.635, 5.611], [2.72, 3.989, 11.087], [4.958, 1.707, 6.362], [1.26, 6.576, 5.662], [10.224, 6.617, 6.226], [3.247, 9.164, 10.641], [2.176, -0.004, 14.753], [5.348, 2.568, 10.402], [8.154, 7.361, 11.436], [5.891, 5.716, 7.33], [1.317, 1.88, 8.63], [0.708, 3.971, 7.134], [5.738, 10.322, 9.574], [4.633, 6.01, 12.557], [0.189, 0.71, 8.788], [9.818, 6.382, 7.798], [6.484, 9.013, 10.183], [0.458, 9.828, 7.955], [9.933, 0.17, 5.663], [3.929, 2.856, 11.12], [9.016, 1.282, 6.379], [10.413, 6.032, 12.178], [6.062, 6.858, 6.156], [10.176, 0.472, 10.306], [9.345, 1.273, 8.0], [4.539, 5.926, 8.222], [3.461, 7.668, 10.019], [2.402, 7.455, 7.691], [3.968, 6.721, 13.869], [9.585, 5.311, 5.488], [0.6, 10.217, 11.414], [3.438, 5.41, 11.632], [4.741, 8.423, 7.743], [5.567, 6.973, 11.654], [-0.06, 6.543, 15.481], [5.104, 2.772, 8.844], [6.711, 8.117, 11.534], [5.697, 9.625, 5.665], [1.774, 3.389, 8.199], [7.183, 2.81, 13.58], [5.662, 4.224, 6.73], [5.64, 4.879, 13.149], [3.788, 7.325, 8.498], [5.99, 1.08, 10.601], [3.967, 3.932, 22.998], [7.467, 9.185, 23.017], [5.717, 1.268, 21.902], [7.467, 0.153, 21.624], [2.809, 9.467, 19.588], [6.036, 3.841, 18.848], [5.719, 7.891, 23.386], [3.968, 2.68, 21.414], [7.471, 7.934, 21.431], [7.906, 5.509, 17.413], [1.406, 2.376, 14.631], [5.715, 5.08, 23.431], [5.714, -0.166, 23.438], [2.375, 6.583, 19.735], [5.632, 1.526, 17.277], [0.466, 6.593, 19.074], [6.18, 9.887, 16.839], [6.402, 2.346, 15.387], [5.064, 9.421, 18.534], [3.967, 0.152, 21.616], [7.386, 5.331, 19.304], [0.324, 2.555, 19.342], [3.967, 9.187, 23.014], [0.467, 0.154, 21.617], [0.467, 3.934, 23.004], [9.549, 4.278, 17.168], [3.97, 7.932, 21.43], [7.304, 2.073, 18.861], [7.466, 3.932, 23.002], [0.003, 6.408, 17.128], [2.217, -0.163, 23.434], [5.809, 4.229, 15.868], [5.76, 1.222, 19.841], [0.064, 8.541, 18.924], [2.219, 6.522, 21.911], [9.214, 2.64, 23.377], [8.639, 3.702, 19.11], [9.935, 0.715, 14.416], [3.957, 7.775, 19.19], [1.428, 9.619, 18.007], [9.22, 7.893, 23.387], [3.948, 0.601, 19.131], [5.687, 6.573, 19.674], [8.078, 2.76, 16.627], [7.468, 5.408, 21.618], [9.216, 1.271, 21.906], [3.172, 3.379, 16.991], [9.219, 6.524, 21.912], [2.219, 5.081, 23.432], [9.25, 1.348, 19.781], [7.869, 0.307, 17.912], [9.06, 6.484, 19.79], [2.928, 0.515, 17.376], [2.218, 2.641, 23.369], [0.463, 2.68, 21.42], [9.218, -0.164, 23.438], [2.217, 1.27, 21.9], [7.467, 2.681, 21.417], [4.788, 8.961, 15.555], [9.217, 5.081, 23.432], [0.469, 5.405, 21.618], [-0.014, -0.424, 16.776], [0.468, 7.931, 21.43], [3.401, 7.523, 15.663], [0.467, 9.187, 23.013], [5.718, 6.523, 21.91], [5.716, 2.639, 23.371], [9.184, 0.919, 16.36], [2.057, 1.505, 19.666], [7.325, 0.388, 15.332], [3.969, 5.406, 21.613], [2.217, 7.893, 23.384], [0.486, 4.487, 18.709], [1.616, 7.342, 12.564], [4.811, 10.127, 13.52], [9.179, 7.379, 14.942], [2.983, 1.764, 15.777], [1.416, 7.034, 14.943], [10.394, 3.855, 13.256], [7.244, 8.329, 17.16], [4.373, 6.435, 17.052], [4.714, 4.449, 17.423], [-0.066, 2.309, 17.333], [8.798, 9.257, 13.714], [3.453, 9.033, 12.21], [4.637, 1.618, 14.69], [7.106, 6.661, 15.729], [8.328, 8.89, 19.193], [2.498, 8.088, 17.41], [10.089, 4.915, 15.261]]}, "run_times": ["melt and quench of 2 cells with the learned potential PET-MAD, 64 runs (162 atoms): 1,955 to 5,903 s each on 4 vCPUs (AMD EPYC, Intel Xeon).", "r²SCAN relaxation, 127 runs (162 atoms): 81 to 926 s each on 16 vCPUs (AMD EPYC, Intel Xeon).", "HSE06 single point, 4 runs (162 atoms): 489 to 983 s each on 16 vCPUs (AMD EPYC, Intel Xeon)."]}